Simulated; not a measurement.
{"formula": "Ni(NO3)2·2H2O", "space_group": "P2_1/c", "property": "orbital make-up of the electronic states", "method": {"name": "r²SCAN+U+rVV10 (U = 2.4 eV on Ni), with Löwdin's projections of the states", "program": "our DFT code", "known_error": "In our tests on eleven compounds of Cr to Ni, VASP's U, which acts on other orbitals than our DFT code's, gave the d states 1 to 9 points more of the valence edge, in one made the lowest empty state another band's, and moved the d states' centre up by up to 0.4 eV and the anion's p down by up to 0.6 in the five where those were compared, while another choice of orbitals often changes a share by 10 to 60% of itself."}, "notes": ["Our DFT code projects the states on free atoms' orbitals, made orthogonal by Löwdin's method, and our own script averages over energy, so counts and shares are approximate.", "A shell's centre is the mean energy of the middle 80% of its filled states, over all its element's atoms, and its marks are the means around their 10% and 90% points. Its count includes its share of the bonds, so a formally empty shell has one too.", "What a shell has below the lowest energy that is counted, as in the 2s bands of N, O and F, is left out, so its count can be short.", "Energies are from the valence-band top, and states are counted down to −12 eV. A shell may have gaps between its marks, so its centre is a mean and needn't be a level. Weight in a distant band can pull a mark far out, and the centre too.", "The U lowers the filled states of the shell that it acts on and raises the empty ones, so these figures depend on its size.", "The shares of the highest filled and the lowest empty state are means over any states that are degenerate with them. Those within 0.3 eV can differ, since a flatter band nearby can outweigh that state.", "The rest of the states lies in shells that aren't named, such as most elements' outer s, or in no orbital, as between the atoms. Most metals' empty p shells aren't projected on, so their neighbours' counts and shares take in part of that weight.", "The remaining notes are on the crystal's structure and ground state.", "In our tests on oxides of divalent Mn or Ni, the gap in r²SCAN with a U was mostly too narrow, by up to 1.8 eV.", "r²SCAN+U+rVV10 can choose the wrong magnetic order, or give one to a crystal that really has none."], "caution": "The crystal's structure or ground state is in some doubt; see the notes after the results.", "structure": {"cell": {"a": 5.606, "b": 5.816, "c": 8.325, "beta": 90.64}, "sites": [["Ni", "2a", 0, 0, 0], ["N", "4e", 0.2499, 0.1533, 0.2984], ["H", "4e", 0.2178, 0.6678, 0.1127], ["H", "4e", 0.4114, 0.7154, 0.512], ["O", "4e", 0.0468, 0.1182, 0.235], ["O", "4e", 0.2429, 0.7571, 0.51], ["O", "4e", 0.2593, 0.2284, 0.9272], ["O", "4e", 0.4323, 0.0774, 0.2406]], "relaxed_in": "r²SCAN+U+rVV10 (U = 2.4 eV on Ni)", "starting_structure": "a calculated one from the Materials Project"}, "values": {"filled_shells": {"Ni 3d": {"electrons_per_atom": 8.2, "centre_eV": -2.44, "lower_mark_eV": -5.0, "upper_mark_eV": -1.0}, "N 2p": {"electrons_per_atom": 1.8, "centre_eV": -8.12, "lower_mark_eV": -8.7, "upper_mark_eV": -7.3}, "H 1s": {"electrons_per_atom": 0.4, "centre_eV": -7.22, "lower_mark_eV": -8.8, "upper_mark_eV": -4.3}, "O 2p": {"electrons_per_atom": 4.6, "centre_eV": -3.8, "lower_mark_eV": -8.5, "upper_mark_eV": -1.0}}, "shares_within_0.3_eV_of_the_valence_band_top_percent": {"O 2p": 83, "Ni 3d": 16, "the rest": 1}, "shares_within_0.3_eV_of_the_conduction_band_bottom_percent": {"O 2p": 52, "N 2p": 35, "Ni 3d": 8, "H 1s": 1, "the rest": 4}, "shares_of_the_highest_filled_state_percent": {"O 2p": 85, "Ni 3d": 14, "the rest": 1}, "shares_of_the_lowest_empty_state_percent": {"O 2p": 48, "N 2p": 32, "Ni 3d": 15, "H 1s": 1, "the rest": 4}, "other_spins_edge_below_the_valence_band_top_eV": 0.6, "other_spins_edge_above_the_conduction_band_bottom_eV": 0.07, "top_and_bottom_have_opposite_spins": true}, "ground_state": {"method": "r²SCAN+U+rVV10", "program": "our DFT code", "energy_above_hull_meV_per_atom": 0, "magnetic_order": "ferromagnetic", "kind_of_order_is_decided_in_this_method": false}, "notes_on_the_results": {"notes": ["The remaining notes are on the crystal's structure and ground state.", "The magnetic order is undecided, since the lowest states are too close to rank with confidence.", "The gap depends on the order: in r²SCAN+U+rVV10 and on the same k-points, another state, with opposed spins and no net moment, has a gap that is 0.10 eV wider."]}, "run_times": {"this_property": ["Our DFT code, r²SCAN+U+rVV10 single point with density of states (30 atoms, 75 k-points, 700-point k-mesh for the density of states, spin-polarised): 1.8 min on 16 vCPUs (AMD EPYC)."]}}